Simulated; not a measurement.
{"formula": "CdGaAlTe4", "space_group": "I-4", "property": "effective masses", "method": {"name": "r²SCAN+rVV10 without spin–orbit coupling or phonons, as the bare bands' conductivity masses, averaged over each edge's carriers at 300 K", "program": "The DFT code and BoltzTraP2 26.3.1", "known_error": "In our tests against HSE06 with spin–orbit coupling, r²SCAN's mean masses were 8% off for the electrons of 12 semiconductors and 13% off for the holes of nine, which were mostly too light."}, "notes": ["A carrier's mass is the harmonic mean over directions.", "The distance to the next band is the least at one k-point, among the states within 0.1 eV of the edge.", "Spin–orbit coupling on its heavy atoms can change the masses markedly.", "Spin–orbit coupling splits a degenerate valence top, and can make the holes' density-of-states mass lighter.", "Coordinates of k are in the reciprocal axes of the conventional cell.", "The remaining notes are on the crystal's structure and ground state.", "The gap in r²SCAN+rVV10 is typically 20 to 30% too narrow, by our tests.", "With spin–orbit coupling a gap in r²SCAN+rVV10 is usually too narrow, so it needn't be nearer the real one than the gap without."], "values": {"electron_mass_mₑ": 0.34, "electron_masses_by_direction_mₑ": {"in the ab plane": 0.4, "along c": 0.26}, "electron_density_of_states_mass_mₑ": 0.34, "effective_density_of_conduction_states_at_300_K_per_cm3": 4.9e+18, "conduction_bottom_at": "zone-boundary point k = (0, 0, 1)", "distance_to_the_next_conduction_band_eV": 0.89, "hole_mass_mₑ": 0.61, "hole_masses_by_direction_mₑ": {"in the ab plane": 0.59, "along c": 0.63}, "hole_density_of_states_mass_mₑ": 1.3, "effective_density_of_valence_states_at_300_K_per_cm3": 3.6e+19, "valence_top_at": "Γ", "distance_to_the_next_valence_band_eV": 0.0}, "structure": {"cell": {"a": 6.183, "c": 11.738}, "sites": [["Cd", "2a", 0, 0, 0], ["Ga", "2b", 0, 0, 0.5], ["Al", "2c", 0, 0.5, 0.25], ["Te", "8g", 0.2246, 0.2471, 0.6387]], "relaxed_in": "r²SCAN+rVV10", "starting_structure": "a calculated one, made by putting other elements into a structure from the Materials Project or the Crystallography Open Database and relaxing it with the learned potential PET-OMat"}, "ground_state": {"method": "r²SCAN+rVV10", "program": "dft", "energy_above_hull_meV_per_atom": 0, "magnetic_order": "none"}, "notes_on_the_results": {"notes": ["Two bands meet at the valence top, to within 5 meV."]}, "run_times": {"this_property": ["r²SCAN+rVV10 single point with band energies (7 atoms, 4×4×4 k-mesh, bands at 39 k-points): 20 s on 4 vCPUs (Intel Xeon).", "r²SCAN+rVV10 single point with band energies, 5 runs (7 atoms, 4×4×4 k-mesh): from 10 s (bands at 264 k-points) to 21 s (bands at 320 k-points) on 16 vCPUs (Intel Xeon), summing to 77 s.", "BoltzTraP2, band interpolation and Boltzmann transport (7 atoms, 4 bands, 801 irreducible k-points): 25 s on 4 vCPUs (AMD EPYC).", "Together these used 24 vCPU-minutes."]}}